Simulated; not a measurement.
{"material": "amorphous Si₆₉Ca₃₁ oxynitride with 45% N", "nominal_atomic_percent": {"Ca": 13.03, "N": 26.09, "O": 31.89, "Si": 29.0}, "how_its_cells_were_made": "The learned potential PET-MAD-S 1.6 cooled 6 melts of about 100 atoms (starting temperature 3600 to 4100 K) at 80 to 90 K/ps, with its pressure corrected to DFT's, to 45% of their starting temperature, and then to 300 K in a few ps. VASP, in r²SCAN+rVV10 without spin, then relaxed each glass's atoms and volume at 0 K. Springs kept the hot anions from pairing. So fast a quench leaves more disorder than a real glass has, and the composition may really crystallise or unmix.", "cell": "Number 5 of 6. One cell's values scatter about the glass's.", "atoms_in_the_cell": {"Ca": 13, "N": 26, "O": 32, "Si": 29}, "structure": {"method": "A learned potential's quench, last relaxed in r²SCAN+rVV10 by our DFT code.", "cubic_cell_side_angstrom": 10.791, "positions_angstrom": {"Ca": [[9.38, 5.15, 4.26], [10.03, 3.81, 10.55], [5.75, 1.75, 5.66], [5.03, 10.49, 2.08], [4.18, 6.87, 0.35], [5.69, 5.45, 3.82], [2.08, 0.71, 0.4], [0.93, 2.54, 3.45], [4.31, 6.94, 7.43], [9.08, 1.41, 6.47], [2.59, 4.31, 5.6], [0.99, 10.29, 4.01], [8.18, 7.05, 9.37]], "N": [[8.61, 6.88, 2.85], [5.5, 2.03, 3.13], [6.29, 3.82, 10.66], [1.86, 10.69, 7.81], [0.84, 9.5, 1.68], [4.6, 9.52, 7.2], [8.36, 5.52, 0.41], [7.42, 3.08, 7.03], [7.66, 9.64, 3.52], [0.51, 9.28, 9.77], [2.79, 9.13, 4.88], [1.68, 4.82, 7.73], [9.3, 10.67, 0.28], [6.5, 7.75, 4.82], [4.01, 10.64, 9.73], [2.83, 8.11, 8.75], [6.89, 7.98, 7.65], [1.5, 3.01, 10.07], [6.9, 10.59, 8.98], [7.02, 10.44, 6.2], [8.87, 7.79, 5.43], [8.42, 2.07, 9.91], [7.99, 2.19, 1.69], [3.64, 4.28, 9.74], [2.13, 7.09, 2.87], [7.59, 5.54, 6.43]], "O": [[9.77, 10.56, 5.13], [5.12, 10.18, 4.43], [0.64, 7.9, 4.75], [3.09, 6.47, 5.41], [3.56, 2.61, 1.14], [6.13, 6.53, 10.12], [0.3, 6.69, 9.14], [9.8, 0.55, 2.8], [1.85, 7.35, 0.32], [2.29, 4.85, 1.36], [7.87, 1.47, 4.28], [3.08, 3.28, 3.71], [9.74, 0.19, 8.37], [5.67, 5.74, 1.69], [10.63, 6.33, 6.55], [3.59, 0.79, 5.9], [1.12, 1.55, 5.6], [10.7, 8.86, 7.2], [5.16, 4.14, 5.68], [5.5, 4.77, 8.11], [10.75, 2.21, 1.3], [9.5, 7.97, 0.48], [0.84, 4.78, 3.7], [10.71, 5.8, 1.53], [9.79, 3.65, 5.91], [6.02, 1.13, 0.29], [2.96, 0.84, 2.71], [7.43, 4.0, 3.67], [5.27, 2.16, 8.82], [3.61, 8.88, 1.48], [2.76, 2.52, 7.54], [9.6, 4.77, 8.28]], "Si": [[1.43, 7.82, 9.61], [8.7, 4.21, 6.94], [8.07, 7.98, 3.9], [2.3, 3.63, 8.7], [10.41, 9.36, 0.49], [2.29, 7.58, 4.55], [0.26, 5.59, 7.92], [5.46, 0.68, 9.59], [6.34, 4.34, 6.77], [2.09, 8.35, 1.66], [5.21, 3.72, 9.36], [9.43, 1.27, 1.35], [3.34, 9.73, 8.47], [6.44, 9.63, 7.57], [8.75, 0.1, 3.96], [6.55, 9.54, 4.87], [7.16, 2.38, 0.2], [7.44, 7.26, 6.25], [8.53, 0.44, 9.56], [9.24, 6.57, 1.37], [2.21, 1.21, 6.73], [1.31, 5.65, 2.41], [7.12, 2.52, 3.14], [3.95, 9.98, 5.62], [10.42, 7.84, 6.0], [0.32, 10.02, 8.25], [6.66, 5.42, 0.44], [2.7, 3.7, 0.28], [3.86, 2.24, 2.77]]}}, "density": {"method": "The volume that VASP's r²SCAN+rVV10 gave after the learned potential's quench.", "known_error": "It was 4% from the measured density (root mean square) in 45 oxide glasses and dense films.", "g_per_cm3": 2.92}, "thermal_conductivity": {"method": "Calculated by the harmonic theory of Allen and Feldman, in r²SCAN+rVV10 without spin, by our plane-wave PAW DFT code. That relaxed the cell's atoms again at its volume, to 0.003 eV/Å, and found its force constants by perturbation theory, at 500 eV and Γ. They were interpolated to 4×4×4 wavevectors, with the long-ranged forces of the Born charges. A mode's diffusivity sums its couplings to the others by the heat flux, and we gave that sum's delta function a Gaussian's standard deviation of 1.5 meV, which is four spacings of the lower half of the modes. The modes have Bose–Einstein statistics, and the structure is frozen at every temperature. Anharmonicity, the long free paths of sound waves, any electrons' heat and a film's interfaces are left out.", "known_error": "It usually reads low, and it failed its check on films. For about 55 bulk oxide glasses at room temperature, it gave a median 0.8 of the measured value, and 0.65 to 1.1 for eight in ten. About a quarter of those were measured as diffusivities, which we multiplied by our own heat capacities. For 19 oxide and nitride films the median was 0.8 too, but that range was 0.5 to 1.6, and it predicted the changes between one laboratory's films no better than assuming none. In–Zn and In–Ga–Zn oxides read 0.45 to 0.75, and no oxide of Hf or Zr could be checked. Other temperatures are nearly unchecked, and the cold values can be much lower still, as Si₃N₄'s was at 100 K.", "cautions": ["Some of these results are doubtful; see the notes after them."], "at_300_k_w_per_m_k": 1.04, "along_x_y_and_z_at_300_k_w_per_m_k": [1.05, 1.04, 1.02], "by_temperature_w_per_m_k": {"100 K": 0.499, "150 K": 0.712, "200 K": 0.859, "250 K": 0.963, "300 K": 1.04, "400 K": 1.14, "500 K": 1.2, "600 K": 1.24}, "notes_on_the_results": {"cautions": ["In this cell, some interpolated modes away from Γ are imaginary, and are left out."]}}, "dielectric_response": {"method": "Perturbation theory in r²SCAN+rVV10 by our DFT code, on a shifted 2×2×2 mesh, with the ions' part from the harmonic modes at Γ. One soft mode can dominate that part in a cell.", "known_error": "These weren't themselves checked against measurements. In 356 oxide cells both constants were a median 2% above those of a method in VASP, whose static constant erred by about 25% against measured oxides. That one was 1.6 to 1.8 times too high for five of nine films with much La or Zr, and only 0.4 to 0.6 of the four highest measured constants, those of Nb₂O₅, SrTa₂O₆, LaLuO₃ and a bismuth borate.", "electronic_dielectric_constant": 3.27, "static_dielectric_constant": 12.1, "mean_born_charges_e": {"Ca": 2.45, "N": -2.27, "O": -1.96, "Si": 3.1}}, "run_times": ["r²SCAN+rVV10 relaxation, perturbation theory with a field and Allen–Feldman sums in our DFT code (100 atoms): 390 s on 16 vCPUs (AMD EPYC)."]}